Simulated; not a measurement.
{"formula": "Mn3Ni2RhP3", "space_group": "Amm2", "property": "electric field gradients and quadrupole couplings", "method": {"name": "r²SCAN", "program": "our DFT code", "known_error": "In our tests on 74 crystals, none a known magnet or with a U, 83 quadrupole couplings lay typically 10% from the measured ones, but small ones can be far off, and in four salts with nearly degenerate d orbitals Fe's Mössbauer splittings were mostly 1.6 to 3 times too large."}, "notes": ["The gradients are for atoms at rest. Vzz is the tensor's principal value of largest size. A coupling is the size of eQVzz/h, for the isotope's tabulated quadrupole moment Q (Stone, IAEA, INDC(NDS)-0833, 2021). A site's number counts its element's sites in the structure's order.", "The gradient at Ni is less sure than the known error says. In our repeats of gradients over 0.3 × 10²¹ V/m² that passed our other checks, our DFT code's and VASP's sizes differed by over a quarter at 17 of 48 sites of Ni and 12 of 44 of Ir, against 4% of all others.", "The gradients are those of the magnetic state, whose order, uneven filling of the orbitals or slight distortion can give a site a gradient or an asymmetry that the structure's symmetry forbids. Where it makes a site's atoms differ, the largest is given. An NQR line leaves out the hyperfine field of that order, which would split it.", "The remaining notes are on the crystal's structure and ground state.", "r²SCAN can give a metal moments that are too large, or that the real one lacks, and can choose the wrong order.", "r²SCAN's large moments on Mn made several metals' volumes over 5% too large in our tests."], "caution": "Some of these results are doubtful; see the notes after them.", "values": {"sites": {"Mn1": {"Vzz_1e21_V_per_m2": -3.64, "asymmetry": 0.03, "Vzz_axis": "along c (towards a neighbouring P)", "isotope": "55Mn", "quadrupole_coupling_size_MHz": 29.0, "highest_NQR_line_MHz": 8.71}, "Mn2": {"Vzz_1e21_V_per_m2": -1.2, "asymmetry": 0.54, "Vzz_axis": "at 69° to its shortest bond (to P)", "isotope": "55Mn", "quadrupole_coupling_size_MHz": 9.58, "highest_NQR_line_MHz": 2.74}, "Ni": {"Vzz_1e21_V_per_m2": -1.69, "asymmetry": 0.0, "isotope": "61Ni", "quadrupole_coupling_size_MHz": 6.63, "highest_NQR_line_MHz": 3.32}, "Rh": {"Vzz_1e21_V_per_m2": -1.85, "asymmetry": 0.66}, "P1": {"Vzz_1e21_V_per_m2": 1.91, "asymmetry": 0.58}, "P2": {"Vzz_1e21_V_per_m2": -0.92, "asymmetry": 0.36}}}, "structure": {"cell": {"a": 3.516, "b": 10.459, "c": 6.091}, "sites": [["Mn", "2a", 0, 0, 0], ["Mn", "4d", 0, 0.2079, 0.4068], ["Ni", "4e", 0.5, 0.133, 0.7322], ["Rh", "2b", 0.5, 0, 0.3599], ["P", "2a", 0, 0, 0.6209], ["P", "4e", 0.5, 0.1648, 0.0983]], "relaxed_in": "r²SCAN", "starting_structure": "a calculated one, made by putting other elements into a structure from the Materials Project or the Crystallography Open Database and relaxing it with the learned potential PET-OMat"}, "ground_state": {"method": "r²SCAN", "program": "our DFT code", "energy_above_hull_meV_per_atom": 14, "magnetic_order": "antiferromagnetic"}, "notes_on_the_results": {"notes": ["By Löwdin's projections, Mn1's d orbitals hold 5.76 electrons, and dxy + dx²−y² − (dxz + dyz)/2 − dz² is −0.14, with z along the axis of Vzz; Mn2's d orbitals hold 5.67 electrons, and dxy + dx²−y² − (dxz + dyz)/2 − dz² is −0.03, with z along the axis of Vzz. These counts move charge from anions to cations, so they compare only between sites with like neighbours, and to about 0.03 electron. A positive imbalance makes Vzz more positive, but uneven p orbitals, which aren't counted, often outweigh it.", "At Ni, Rh, P1 and P2, a coarser mesh of k-points may change the gradient by up to a quarter, or by 0.04 × 10²¹ V/m² where it is small.", "The remaining notes are on the crystal's structure and ground state.", "Against the structure on which the magnetic orders were first compared, the lowest one's relaxation strains the crystal by up to 1.3% and shifts atoms by up to 0.07 Å."]}, "run_times": {"this_property": ["Our DFT code, r²SCAN single point with electric field gradients, 2 runs (18 atoms, spin-polarised): 38 s (384 k-points) and 71 s (864 k-points) on 16 vCPUs (AMD EPYC).", "Our DFT code, r²SCAN single point (18 atoms, 384 k-points, spin-polarised): 51 s on 16 vCPUs (AMD EPYC).", "Together these used 43 vCPU-minutes."]}}